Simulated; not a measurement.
{"formula": "La8RuRh5", "space_group": "I-4", "property": "relaxed structure and formation energy", "method": {"name": "r²SCAN", "program": "dft", "known_error": "On alloys and other crystals with few anions or none in our tests, it missed measured formation enthalpies by 0.05 eV per atom and volumes by 1.5% on average. Its competing phases and elements may have used any of our builds. Put on one zero, their energies agreed within 0.13 meV per atom in nine of ten, but about one magnetic run in fifty ended in another state."}, "notes": ["A learned potential took the relaxation's first steps, and DFT finished it. No distortion of lower symmetry was looked for, except any that an order of spins or orbitals brings, so the crystal may be unstable against one.", "The hull is built from a list of measured and predicted phases of these elements, in the same method. Most of those were relaxed by a learned potential and then loosely by DFT, which in a few left the potential's cell as it was.", "In our tests the cohesive energies of 22 transition metals missed by 0.4 eV per atom on average, and a compound carries its elements' errors in proportion.", "The states at the Fermi level are averaged over about 0.1 eV.", "A label such as La1 counts that element's sites, in the structure's order.", "The formation energy is relative to double hcp La, hcp Ru and fcc Rh.", "Our list of phases has no other structure of this formula, so none was compared."], "values": {"formation_energy_eV_per_atom": -0.646, "energy_above_hull_meV_per_atom": 22, "cohesive_energy_eV_per_atom": 5.28, "band_gap_eV": 0.0, "states_at_fermi_level_per_eV_per_atom": 0.49, "unenhanced_sommerfeld_coefficient_mJ_per_K2_per_mol_of_atoms": 1.15, "density_g_per_cm3": 7.93, "volume_Å3_per_atom": 25.84, "magnetic_order": "none", "dimensions_of_bonding": 3, "is_polar": false, "nearest_neighbours_Å": {"La–Ru": 2.79, "La–Rh": 2.82}, "neighbours": {"La1": "1 Ru at 2.79 Å, 5 Rh (2 at 2.85 to 2.87 and 3 at 3.43 to 3.44 Å) and 5 La at 3.66 to 3.92 Å", "La2": "5 Rh (3 at 2.82 to 2.84 and 2 at 3.36 to 3.46 Å), 1 Ru at 3.42 Å and 5 La at 3.63 to 3.92 Å", "Ru": "8 La (4 at 2.79 and 4 at 3.42 Å)", "Rh1": "8 La (4 at 2.84 and 4 at 3.44 Å)", "Rh2": "8 La (4 at 2.82 to 2.87 and 4 at 3.36 to 3.46 Å)"}, "lowest_mixture_of_other_formulas": [{"formula": "La4Rh3", "space_group": "I-43d", "share_of_atoms": 0.5, "formation_energy_eV_per_atom": -0.736, "structure_is_from": "the Materials Project"}, {"formula": "LaRh", "space_group": "P6_3/mmc", "share_of_atoms": 0.286, "formation_energy_eV_per_atom": -0.812, "structure_is_from": "Alexandria"}, {"formula": "La2Ru", "space_group": "Pnma", "share_of_atoms": 0.214, "formation_energy_eV_per_atom": -0.319, "structure_is_from": "OQMD"}], "energy_above_that_mixture_meV_per_atom": 22}, "structure": {"cell": {"a": 8.95, "c": 9.032}, "sites": [["La", "8g", 0.0517, 0.2993, 0.9295], ["La", "8g", 0.0533, 0.1958, 0.321], ["Ru", "2a", 0, 0, 0], ["Rh", "2c", 0, 0.5, 0.25], ["Rh", "8g", 0.1209, 0.2478, 0.6235]], "relaxed_in": "r²SCAN", "before_relaxation": {"source": "a calculated one from the Alexandria database", "space_group": "I-4", "cell": {"a": 8.97, "c": 9.03}, "sites": [["La", "8g", 0.0551, 0.3027, 0.9321], ["La", "8g", 0.0563, 0.1927, 0.3173], ["Ru", "2a", 0, 0, 0], ["Rh", "2c", 0, 0.5, 0.25], ["Rh", "8g", 0.1219, 0.2482, 0.6236]]}}, "notes_on_the_results": {"notes": ["No lower state came from starting with parallel spins."]}, "run_times": {"relaxation_and_ground_state": ["The learned potential PET-MAD, first guess at the structure, which DFT may not use (14 atoms): 15 s on 4 vCPUs (AMD EPYC).", "r²SCAN single point, 2 runs (14 atoms): 20 s (96 k-points, light settings) and 26 s (3×3×3 k-mesh, spin-polarised) on 4 vCPUs (AMD EPYC).", "r²SCAN single point, 3 runs (14 atoms): from 14 s (96 k-points, spin-polarised, light settings) to 21 s (256 k-points) on 16 vCPUs (AMD EPYC), summing to 49 s.", "r²SCAN relaxation (14 atoms, 108 k-points, 6 steps): 19 s on 16 vCPUs (AMD EPYC).", "r²SCAN single point with band energies (14 atoms, 5×5×5 k-mesh, bands at 87 k-points): 26 s on 16 vCPUs (AMD EPYC).", "Together these used 29 vCPU-minutes."]}}